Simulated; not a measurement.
{"formula": "Sr7H12Cl2", "space_group": "P-6", "property": "Seebeck coefficient against doping and temperature", "of": {"carriers": "electrons"}, "method": {"name": "Boltzmann equation at a constant relaxation time, on HSE06's bands with spin–orbit coupling, as our own script fitted them to its levels and r²SCAN's", "program": "The DFT code and BoltzTraP2 26.3.1", "known_error": "In our only tests with gaps over 1 eV in r²SCAN, on three oxides and TiCoSb, whose gaps reach 2.2 eV, it fell short of all 14 measured coefficients, typically by a third. Our checks add no k-points between the lines that a note describes, so a value can occasionally be off by several times what they show, above all where many bands cross near an edge, as in a supercell."}, "notes": ["Each mass is that of one parabolic band with as many electrons and the same conductivity or Seebeck coefficient.", "The values without an axis are for grains of all orientations side by side.", "While one sign of carrier conducts, the coefficient depends on how the relaxation time changes with energy, and not on its length. The second set of values has scattering in proportion to the density of states, which in doped crystals missed measurements by more, nearly always falling short, and sometimes had the wrong sign.", "Doping only moves the Fermi level in the static crystal's bands, which is crude at 10²¹ per cm³. Phonon drag and polarons are left out, and whether the crystal can be so doped or so heated isn't calculated.", "The remaining notes are on the crystal's structure and ground state.", "The gap in r²SCAN is typically 20 to 30% too narrow, by our tests."], "caution": "Some of these results are doubtful; see the notes after them.", "structure": {"cell": {"a": 9.962, "c": 3.933}, "sites": [["Sr", "1a", 0, 0, 0], ["Sr", "3j", 0.4123, 0.1077, 0], ["Sr", "3k", 0.1172, 0.7174, 0.5], ["H", "3j", 0.1188, 0.2766, 0], ["H", "3j", 0.4248, 0.3652, 0], ["H", "3k", 0.0489, 0.4396, 0.5], ["H", "3k", 0.2161, 0.113, 0.5], ["Cl", "1c", "1/3", "2/3", 0], ["Cl", "1f", "2/3", "1/3", 0.5]], "relaxed_in": "r²SCAN", "starting_structure": "a calculated one from the Materials Project"}, "values": {"net_doping_per_cm3": [1e+18, 1e+19, 1e+20, 1e+21], "seebeck_coefficient_microvolt_per_K": {"300 K": [-686, -488, -292, -118], "600 K": [-768, -570, -372, -181], "900 K": [-805, -606, -408, -211]}, "seebeck_coefficient_with_scattering_by_density_of_states_microvolt_per_K": {"300 K": [-641, -443, -251, -78], "600 K": [-721, -523, -326, -138], "900 K": [-764, -566, -368, -175]}, "seebeck_coefficient_by_axis_microvolt_per_K": {"a": {"300 K": [-679, -480, -284, -107], "600 K": [-750, -551, -354, -160], "900 K": [-789, -591, -393, -197]}, "c": {"300 K": [-694, -496, -301, -129], "600 K": [-784, -586, -388, -197], "900 K": [-816, -618, -419, -220]}}, "conductivity_over_relaxation_time_1e18_per_ohm_m_s": {"300 K": [0.0097, 0.097, 0.97, 9.9], "600 K": [0.0096, 0.096, 0.96, 9.6], "900 K": [0.0089, 0.089, 0.89, 8.7]}, "conductivity_over_relaxation_time_by_axis_1e18_per_ohm_m_s": {"a": {"300 K": [0.0074, 0.074, 0.74, 7.1], "600 K": [0.0066, 0.066, 0.66, 6.2], "900 K": [0.0057, 0.057, 0.56, 5.2]}, "c": {"300 K": [0.014, 0.14, 1.4, 15], "600 K": [0.016, 0.16, 1.6, 16], "900 K": [0.015, 0.15, 1.5, 15]}}, "fermi_level_above_the_conduction_band_bottom_eV": {"300 K": [-0.14, -0.08, -0.01, 0.08], "600 K": [-0.33, -0.21, -0.09, 0.05], "900 K": [-0.55, -0.37, -0.19, 0.01]}, "conductivity_mass_in_electron_masses": {"300 K": [2.9, 2.9, 2.9, 2.9], "600 K": [2.9, 2.9, 2.9, 3.0], "900 K": [3.2, 3.2, 3.2, 3.3]}, "seebeck_mass_in_electron_masses": {"300 K": [4.5, 4.5, 4.4, 4.4], "600 K": [4.2, 4.2, 4.2, 4.1], "900 K": [3.7, 3.7, 3.7, 3.5]}, "highest_power_factor_over_relaxation_time_1e10_W_per_m_K2_s": {"300 K": 14, "600 K": 31, "900 K": 39}, "doping_at_that_power_factor_per_cm3": {"300 K": 1e+21, "600 K": 1e+21, "900 K": 1e+21}, "seebeck_coefficient_at_that_power_factor_microvolt_per_K": {"300 K": -118, "600 K": -181, "900 K": -211}, "gap_of_these_bands_eV": 4.93}, "ground_state": {"method": "r²SCAN", "program": "dft", "energy_above_hull_meV_per_atom": 0, "magnetic_order": "none"}, "notes_on_the_results": {"notes": ["The bands are r²SCAN's, corrected by a fit to HSE06's own levels at 36 k-points. Near the edges the fit misses a point that is left out of it by about 3 meV, on average.", "The bands have a gap of 4.93 eV.", "Within 0.3 eV of their bottom, the conduction bands have minima at H (2 valleys, in one spin–orbit branch), at H (one valley, in one spin–orbit branch, 0.02 eV higher), at Γ (one valley, 0.08 eV higher), at H (2 valleys, in one spin–orbit branch, 0.08 eV higher) and further off at other points. Valleys with a barrier of under 15 meV between them count as one. Where the coupling parts the spins, a valley that is named for a point may lie beside it. Where two bands cross, the interpolation can make the crossing look like a valley.", "The sums count the calculated bands' states within 1.2 eV of the band edges, with BoltzTraP2's limit on the Fermi function's argument (fd._FD_XMAX) set to 60. For the second set, our script finds the mean squared velocity at each energy in bins of 0.005 meV, on up to eight randomly shifted k-meshes.", "BoltzTraP2 interpolated the bands from 258 k-points that symmetry leaves distinct, and misses further points near the edges by about 1 meV. The crystal's lattice planes lie up to 8.6 Å apart, so each k-point near a band edge was put on a line of 16 across the zone, at right angles to those planes. As a check, the sums were repeated with lines of half as many, with other random shifts. That changes the given tables of Seebeck coefficients and conductivities by 3% or less, with a coefficient's size taken as at least 86 μV/K and at most 500.", "The highest power factor is sought among the dopings of 10¹⁷ to 10²¹ per cm³ that give the coefficient the carriers' own sign, and leave the Fermi level within 0.5 eV of the gap. At 300, 600 and 900 K it is still rising at one of those limits."]}, "run_times": {"this_property": ["r²SCAN+SOC single point with band energies, 4 runs (21 atoms, 54 k-points): from 13 s (bands at 6 k-points) to 54 s (bands at 110 k-points) on 16 vCPUs (AMD EPYC), summing to 1.7 min.", "Gaussian-process model of a hybrid's correction to the bands, 3 runs: 1 to 2 s each on 4 vCPUs (AMD EPYC), summing to 4 s.", "HSE06+SOC single point with band energies, 2 runs (21 atoms, 20 k-points, light settings): 4.4 min (bands at 12 k-points) and 5.7 min (bands at 18 k-points) on 16 vCPUs (AMD EPYC).", "r²SCAN+SOC single point with band energies, 2 runs (21 atoms, 54 k-points): 93 s (bands at 94 k-points) and 3.8 min (bands at 95 k-points) on 16 vCPUs (Intel Xeon).", "BoltzTraP2, band interpolation and Boltzmann transport, 2 runs (21 atoms, 36 bands): 25 s (258 irreducible k-points) and 31 s (102 irreducible k-points) on 4 vCPUs (AMD EPYC).", "BoltzTraP2, band interpolation and search for valleys (21 atoms, 36 bands, 75 irreducible k-points): 2 s on 4 vCPUs (AMD EPYC).", "Together these used 4.6 vCPU-hours."]}}